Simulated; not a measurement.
{"formula": "La2MgPd4As3", "space_group": "P-4m2", "property": "orbital make-up of the electronic states", "method": {"name": "r²SCAN, with Löwdin's projections of the states", "program": "our DFT code", "known_error": "In our tests on 61 crystals, our DFT code and VASP agreed within 0.05 eV on a centre and 1 point on a share nine times in ten, but another choice of orbitals often changes a share by 10 to 60% of itself, and typically moves a centre by 0.1 eV, or by 0.3 for an early metal's d and 0.7 for a metal's p."}, "notes": ["Our DFT code projects the states on free atoms' orbitals, made orthogonal by Löwdin's method, and our own script averages over energy, so counts and shares are approximate.", "A shell's centre is the mean energy of the middle 80% of its filled states, over all its element's atoms, and its marks are the means around their 10% and 90% points. Its count includes its share of the bonds, so a formally empty shell has one too.", "Energies are from the Fermi level, and states are counted down to −12 eV, or −17 for La 5d, As 4s and As 4p. A shell may have gaps between its marks, so its centre is a mean and needn't be a level. Weight in a distant band can pull a mark far out, and the centre too.", "Densities of states are of both spins, and are converged to about 5%, except beside narrow peaks and in dips. Those at the Fermi level are averaged over about 0.1 eV, so beside a steep edge they take in its tail.", "The rest of the states lies in shells that aren't named, such as most elements' outer s, or in no orbital, as between the atoms. Most metals' empty p shells aren't projected on, so their neighbours' counts and shares take in part of that weight.", "The d shell of La is wide enough to take in part of the neighbours' states, so its weight in the filled states and at the Fermi level can be too high.", "The f shell of La is empty in the free atom, so its count is mixed in from other states, and its weight in the filled states and at the Fermi level depends much on the projection."], "values": {"filled_shells": {"La 5d": {"electrons_per_atom": 2.1, "centre_eV": -2.56, "lower_mark_eV": null, "upper_mark_eV": -0.3}, "La 4f": {"electrons_per_atom": 0.2, "centre_eV": -2.02, "lower_mark_eV": -5.0, "upper_mark_eV": -0.2}, "Pd 4d": {"electrons_per_atom": 9.3, "centre_eV": -3.35, "lower_mark_eV": -5.0, "upper_mark_eV": -1.6}, "As 4s": {"electrons_per_atom": 1.6, "centre_eV": -11.56, "lower_mark_eV": -11.9, "upper_mark_eV": -6.8}, "As 4p": {"electrons_per_atom": 3.7, "centre_eV": -3.62, "lower_mark_eV": -5.6, "upper_mark_eV": -0.7}}, "states_at_the_fermi_level_per_eV_per_atom": 0.46, "mean_states_per_eV_per_atom_in_ranges_from_the_fermi_level": {"−1.5 to 0 eV": 0.58, "−0.3 to 0 eV": 0.54, "0 to 0.3 eV": 0.39, "0 to 1.5 eV": 0.32}, "shares_at_the_fermi_level_percent": {"La 5d": 31, "As 4p": 24, "Pd 4d": 23, "La 4f": 4, "As 4s": 1, "the rest": 17}, "states_at_the_fermi_level_per_eV_per_atom_of_its_element": {"La 5d": 0.7, "La 4f": 0.09, "Pd 4d": 0.26, "As 4s": 0.022, "As 4p": 0.37}}, "structure": {"cell": {"a": 4.269, "c": 10.867}, "sites": [["La", "2g", 0, 0.5, 0.269], ["Mg", "1a", 0, 0, 0], ["Pd", "1c", 0.5, 0.5, 0.5], ["Pd", "1d", 0, 0, 0.5], ["Pd", "2g", 0, 0.5, 0.8613], ["As", "1b", 0.5, 0.5, 0], ["As", "2g", 0, 0.5, 0.6344]], "relaxed_in": "r²SCAN", "starting_structure": "a calculated one from the Alexandria database"}, "ground_state": {"method": "r²SCAN", "program": "our DFT code", "energy_above_hull_meV_per_atom": 76, "magnetic_order": "none"}, "notes_on_the_results": {"notes": ["Part of La 5d lies far down, among the s bands, which pull its lower mark down to −7.5 eV, so that isn't given as a value.", "Within 1.5 eV of the Fermi level the density of states, per eV and atom and averaged over about 0.1 eV, is highest (0.78) at −0.40 eV. Within 1.5 eV of the Fermi level it is lowest (0.24) at +1.25 eV."]}, "run_times": {"this_property": ["Our DFT code, r²SCAN single point with density of states (10 atoms, 256 k-points, 1,350-point k-mesh for the density of states): 27 s on 16 vCPUs (AMD EPYC)."]}}